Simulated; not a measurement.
{"formula": "AgInS2", "space_group": "I-42d", "property": "each d shell's own U and V, and the gap and moments with them", "method": {"name": "linear response for U and V, starting from the crystal as relaxed in r²SCAN", "program": "dft", "settings": {"element": "Ag"}, "run_in": "PBEsol+U+V", "as_run": ["Linear response in the DFT code, in PBEsol, gives this crystal no U. Ag has a full d shell, with every orbital at least 98% filled, and a full shell barely responds to a shift of its levels, so that a U from it would mean nothing."], "in_general": "U, the repulsion within a d shell, and V, that with the ligands' p shells, come from their occupations' response to shifted levels, self-consistently in PBEsol, on the ground state's structure and magnetic order. A U belongs to its functional and orbitals, here the 2+ ions'. Gaps missed measured ones by 0.7 eV on average. A 3d oxide's valence top can be falsely O p, as in LiCoO₂. The DFT code calculates the states, their responses and each U and V. Our own scripts take means, gaps and orbitals' shares from its outputs, and the middle of any V that it gives only as a range."}, "values": {"mean_U_by_linear_response_in_eV": null, "mean_V_to_the_ligands_by_linear_response_in_eV": null, "band_gap_by_PBEsol+U+V_in_eV": null, "largest_moment_of_an_atom_by_PBEsol+U+V_in_μB": null, "d_share_of_the_valence-band_top_by_PBEsol+U+V_in_%": null}, "structure": {"cell": {"a": 5.897, "c": 11.328}, "sites": [["Ag", "4a", 0, 0, 0], ["In", "4b", 0, 0, 0.5], ["S", "8d", 0.2618, 0.25, 0.125]], "relaxed_in": "r²SCAN", "starting_structure": "a measured one from the Crystallography Open Database"}, "notes_on_the_results": {"notes": ["Linear response in the DFT code, in PBEsol, gives this crystal no U. Ag has a full d shell, with every orbital at least 98% filled, and a full shell barely responds to a shift of its levels, so that a U from it would mean nothing."]}, "run_times": {"this_calculation": ["PBEsol+U+V ground state (8 atoms, 2×2×2 k-mesh): 6 s on 4 vCPUs (Intel Xeon)."]}}